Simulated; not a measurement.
{"formula": "Mg4AgAu15", "space_group": "P4/mmm", "property": "plasma frequency and Fermi velocity", "method": {"name": "r²SCAN", "program": "The DFT code and BoltzTraP2 26.3.1", "known_error": "In our tests on 28 metals, its plasma frequencies missed the measured ones by 13% in the median and were mostly too high, most of all in the magnets Fe and FeSn, at 1.7 and 2.6 times the measured."}, "notes": ["BoltzTraP2 interpolated the bands from 7245 irreducible k-points. The sums over the Fermi surface are at 300 K, without spin–orbit coupling. The plasma frequency is Drude's, unscreened. All electrons are taken to have one mean free path λ, which isn't calculated. Correlations that make electrons heavier are left out."], "values": {"plasma_frequency_eV": 7.37, "rms_fermi_velocity_1e5_m_per_s": 11.2, "resistivity_times_mean_free_path_1e-16_ohm_m2": 10.4, "lowest_plasma_frequency_eV": 7.14, "highest_plasma_frequency_eV": 7.48, "resistivity_times_mean_free_path_along_best_axis_1e-16_ohm_m2": 10.2, "resistivity_times_mean_free_path_along_worst_axis_1e-16_ohm_m2": 11.0}, "structure": {"cell": {"a": 4.107, "c": 20.531}, "sites": [["Mg", "2g", 0, 0, 0.1992], ["Mg", "2g", 0, 0, 0.4], ["Ag", "1a", 0, 0, 0], ["Au", "1c", 0.5, 0.5, 0], ["Au", "2e", 0, 0.5, 0.5], ["Au", "2h", 0.5, 0.5, 0.2007], ["Au", "2h", 0.5, 0.5, 0.4001], ["Au", "4i", 0, 0.5, 0.1016], ["Au", "4i", 0, 0.5, 0.3002]], "relaxed_in": "r²SCAN", "starting_structure": "a calculated one from the Alexandria database"}, "ground_state": {"method": "r²SCAN", "program": "dft", "energy_above_hull_meV_per_atom": 14, "magnetic_order": "none"}, "notes_on_the_results": {"notes": ["The plasma frequency is 7.48 eV in the ab plane and 7.14 along c, with a root mean square of 7.37. On their own k-mesh, these sums have 0.29 states per eV and atom at the Fermi level.", "The resistivity times λ is 10.2 × 10⁻¹⁶ Ω m² in the ab plane and 11.0 along c, with a harmonic mean of 10.4."]}, "run_times": {"this_property": ["r²SCAN single point with band energies, 34 runs (20 atoms, 128 k-points): from 15 s (bands at 40 k-points) to 2.3 min (bands at 320 k-points) on 16 vCPUs, summing to 44 min.", "BoltzTraP2, band interpolation and Boltzmann transport, 6 runs (20 atoms): from 15 s (13 bands, 77 irreducible k-points) to 74 s (13 bands, 2,645 irreducible k-points) on 4 vCPUs (AMD EPYC), summing to 3.0 min.", "BoltzTraP2, band interpolation and Boltzmann transport (20 atoms, 13 bands, 7,245 irreducible k-points): 5.4 min on 32 vCPUs (AMD EPYC).", "Together these used 15 vCPU-hours."]}}